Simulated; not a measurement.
{"material": "amorphous Si₀.₆Tb₀.₄O₁.₈ on monolayer WS₂", "family": "amorphous insulators on monolayer channels", "design": {"channel": "WS2", "host": "Si", "guest": "Tb", "share": 0.4, "nitrogen": 0}, "what": "one periodic stack of amorphous Si₀.₆Tb₀.₄O₁.₈ and monolayer WS₂, with two interfaces", "formula": "Tb16W12H8O76S24Si24", "method": "A stack is periodic, with one perfect trigonal prismatic sheet of 12 formula units between the two faces of a film of the insulator. The film was melted and quenched alone by the learned potential PET-MAD, with every mass set to 25 u, and four hydrogens on each face, which extra anions balance (two H₂O in an oxide). Restraints kept it within 21 Å, the anions apart, and each hydrogen on an anion near its face. That potential, with D3's dispersion, laid the sheet on the film and set the stack's height. Then r²SCAN+rVV10 relaxed its atoms for up to about eight steps at Γ, and r²SCAN at one other k-point lined up the sheet and the film's middle by the potentials at their atoms. The insulator's edges are medians over 6 cells of the glass alone, which PET-MAD quenched and r²SCAN relaxed. They are from PBE0 with 1/ε∞ of exact exchange, in one snapshot of PET-MAD's zero-point and 300 K vibrations. The sheet is cut from the 2H crystal, as r²SCAN+rVV10 relaxes that. Its edges are the free sheet's in HSE06, each moved as spin–orbit coupling moves r²SCAN's. The code is our DFT code, but for the crystal, the spin–orbit shifts and the glass's ε∞, which are VASP's.", "check_against_measurements": {"summary": "This method failed its check, against 20 barriers for holes by photoemission on MoS₂ and WS₂ of one or more layers. A change of insulator was 1.31 eV off (root mean square), where 0.5 was allowed and predicting no change gives 1.28. The values were 1.0 eV off, and the worst, one each of TiO₂ and ZnO, 2.5 eV. Three changes of channel on silica were 0.95 eV off, against 0.57. Six conduction edges by internal photoemission were from 0.4 eV too low to 1.4 eV too high. These figures are from before hydrogen was tethered to the anions in the melt. The channel's gap, which the barrier for electrons subtracts, is unchecked, as are the density, the permittivity and the bonds.", "properties": {}}, "known_limit": "Where our DFT code holds a lanthanide's 4f shell in the core, it uses pslibrary's PAW files with an added f projector. That projector was set by agreement with VASP, so a repeat in VASP isn't wholly independent.", "caveats": ["The barriers rest on the dipoles of the film's faces, which the potential and the assumed amount of hydrogen set, and the standard errors leave that out. The potential feels no long-range field, and nothing keeps a film unpolarised. So a stack's barriers are for the film's middle, between faces whose own can differ by 2 eV. An insulator that is grown on a sheet may meet it quite differently, and its screening of the sheet's gap isn't included.", "A stack has a gap if r²SCAN gives it over 0.3 eV at its one k-point. The others are averaged in, and the mean is unsound if they are the majority.", "The learned potential treated Tb as Y. DFT has Tb with its 4f shell in the core, so the edges leave out any 4f levels.", "By our own rule, a cell is partly crystallised if its cations' strongest Bragg peak is over half a perfect crystal's. Glassy ones have 0.15 to 0.4 of it, and some lie between.", "The hybrid's gaps of these glasses can miss those of real films by about 2 eV either way. Silica's is 9.9 eV against a measured 8.9 (Afanas'ev and Stesmans, 2000).", "The quick quench leaves defects in some films, such as molecules of water, or silicon with under four anions."], "against_photoemission": "This very pair wasn't compared. In the check's SiO₂ on monolayer WS₂, the barrier for holes is 0.97 eV above one group's measured value. In the check's SiO₂ on multilayer WS₂, the insulator's conduction edge over the channel's valence edge is 0.59 eV above one group's measured value, and the barrier for holes is 0.85 eV above one group's measured value. This design may miss by another amount.", "this_stack": {"electron_barrier_ev": 2.4, "hole_barrier_ev": 2.891, "r2scan_gap_at_one_k_point_ev": 2.364}, "mean_of_all_stacks": {"electron_barrier_ev": 2.504, "hole_barrier_ev": 2.789, "percent_with_a_gap": 100.0}, "partly_crystallised": false, "strongest_bragg_peak_of_the_cations": 0.234, "closest_pair_across_without_hydrogen": {"atoms": "S–O", "angstrom": 2.79}, "hydrogens_on_no_anion": 0, "oxygens_with_two_or_more_hydrogens": 1, "silicons_with_under_four_anions": 0, "quench_ps": 14.4, "structure_from_learned_potential": {"lattice_angstrom": [[10.97, 0.0, 0.0], [-5.485, 9.5, 0.0], [0.0, 0.0, 26.433]], "sites_fractional": [["W", 0.1633, 0.6713, 0.0514], ["S", 0.8293, 0.3386, 0.9934], ["S", 0.8319, 0.3391, 0.1115], ["W", 0.3317, 0.0063, 0.0526], ["S", 0.9959, 0.6728, 0.9938], ["S", 0.9988, 0.6716, 0.1114], ["W", 0.1633, 0.1723, 0.0518], ["S", 0.832, 0.8388, 0.9943], ["S", 0.8298, 0.8386, 0.1116], ["W", 0.3307, 0.5079, 0.051], ["S", 0.997, 0.1719, 0.9927], ["S", 0.9983, 0.1741, 0.1111], ["W", 0.4987, 0.8385, 0.052], ["S", 0.1623, 0.5054, 0.9919], ["S", 0.1638, 0.506, 0.1104], ["W", 0.4984, 0.3389, 0.0522], ["S", 0.164, 0.0045, 0.9938], ["S", 0.1656, 0.0078, 0.1122], ["W", 0.6634, 0.6712, 0.0526], ["S", 0.332, 0.3393, 0.9926], ["S", 0.3303, 0.342, 0.1089], ["W", 0.8312, 0.0063, 0.0525], ["S", 0.4994, 0.6731, 0.9927], ["S", 0.4966, 0.6716, 0.1112], ["W", 0.664, 0.1715, 0.0528], ["S", 0.3311, 0.8395, 0.993], ["S", 0.3309, 0.8374, 0.11], ["W", 0.8304, 0.505, 0.0528], ["S", 0.498, 0.1721, 0.9934], ["S", 0.4972, 0.1728, 0.1119], ["W", 0.9979, 0.8389, 0.0534], ["S", 0.6648, 0.5046, 0.994], ["S", 0.6634, 0.5051, 0.1118], ["W", 0.9972, 0.3389, 0.0516], ["S", 0.6651, 0.0061, 0.9933], ["S", 0.6641, 0.0049, 0.1116], ["Tb", 0.2385, 0.0688, 0.233], ["O", 0.3635, 0.1339, 0.5926], ["O", 0.6289, 0.1406, 0.7989], ["Tb", 0.3443, 0.7582, 0.7151], ["O", 0.3624, 0.1924, 0.2999], ["Tb", 0.1983, 0.7408, 0.2911], ["Si", 0.0919, 0.4164, 0.5883], ["Tb", 0.4841, 0.4243, 0.2883], ["O", 0.5796, 0.2847, 0.4523], ["O", 0.6327, 0.9994, 0.3713], ["O", 0.3806, 0.9514, 0.7518], ["Si", 0.7441, 0.0632, 0.3235], ["O", 0.5745, 0.8172, 0.5984], ["Si", 0.8101, 0.6314, 0.7614], ["O", 0.9657, 0.6465, 0.2951], ["O", 0.1952, 0.75, 0.4868], ["O", 0.1389, 0.2905, 0.7559], ["O", 0.3544, 0.1242, 0.3964], ["O", 0.8335, 0.428, 0.4104], ["O", 0.3552, 0.3189, 0.4495], ["O", 0.381, 0.3008, 0.2169], ["O", 0.4098, 0.1998, 0.767], ["Si", 0.5139, 0.9306, 0.5992], ["O", 0.4984, 0.5145, 0.8287], ["O", 0.3753, 0.5437, 0.7076], ["O", 0.1236, 0.5939, 0.7291], ["Tb", 0.6207, 0.6949, 0.6718], ["Si", 0.7572, 0.4019, 0.4631], ["O", 0.0614, 0.5428, 0.6013], ["O", 0.2087, 0.474, 0.5453], ["O", 0.7729, 0.5498, 0.4871], ["O", 0.5705, 0.4029, 0.5492], ["O", 0.5408, 0.6426, 0.2606], ["Si", 0.1592, 0.8687, 0.4946], ["O", 0.6779, 0.5798, 0.7239], ["O", 0.8556, 0.6796, 0.2112], ["O", 0.7674, 0.3097, 0.5082], ["O", 0.2037, 0.9336, 0.3177], ["O", 0.8832, 0.468, 0.6745], ["Si", 0.8268, 0.1187, 0.5968], ["O", 0.5739, 0.8376, 0.713], ["O", 0.9474, 0.2692, 0.5759], ["Si", 0.6531, 0.7721, 0.2941], ["O", 0.4372, 0.5038, 0.6181], ["O", 0.5713, 0.1628, 0.7063], ["Tb", 0.5556, 0.1812, 0.5331], ["O", 0.236, 0.3135, 0.8527], ["O", 0.5896, 0.7472, 0.3532], ["O", 0.3025, 0.2796, 0.682], ["Si", 0.2672, 0.083, 0.3428], ["O", 0.6631, 0.4182, 0.8629], ["O", 0.4379, 0.5703, 0.4875], ["O", 0.1054, 0.2951, 0.294], ["O", 0.1197, 0.8984, 0.5534], ["O", 0.8221, 0.5482, 0.5877], ["Si", 0.5036, 0.8369, 0.368], ["O", 0.1246, 0.986, 0.6836], ["Si", 0.986, 0.2418, 0.7809], ["Tb", 0.86, 0.426, 0.3316], ["O", 0.4255, 0.7507, 0.4183], ["Tb", 0.3661, 0.3737, 0.774], ["O", 0.2641, 0.5649, 0.2592], ["Si", 0.9824, 0.8297, 0.6821], ["Tb", 0.4636, 0.5628, 0.4094], ["O", 0.9675, 0.2676, 0.8382], ["O", 0.7107, 0.6969, 0.5575], ["O", 0.796, 0.7619, 0.2976], ["O", 0.0224, 0.7345, 0.6461], ["Tb", 0.808, 0.3517, 0.8396], ["Tb", 0.3676, 0.4066, 0.5394], ["O", 0.3281, 0.4708, 0.342], ["O", 0.4454, 0.9345, 0.5462], ["O", 0.2442, 0.8715, 0.22], ["O", 0.8541, 0.1151, 0.6565], ["O", 0.6218, 0.8459, 0.4999], ["O", 0.7073, 0.4863, 0.2855], ["Tb", 0.384, 0.7342, 0.4994], ["O", 0.306, 0.0491, 0.4969], ["O", 0.8964, 0.0816, 0.3421], ["O", 0.8278, 0.9896, 0.566], ["O", 0.0958, 0.513, 0.3316], ["Si", 0.9599, 0.4836, 0.729], ["Si", 0.4985, 0.1183, 0.7644], ["O", 0.8607, 0.5107, 0.7703], ["Tb", 0.1539, 0.1133, 0.4491], ["Si", 0.2367, 0.0656, 0.5525], ["O", 0.8971, 0.0837, 0.7564], ["O", 0.8527, 0.8491, 0.665], ["O", 0.768, 0.2117, 0.3059], ["Si", 0.3205, 0.4293, 0.6616], ["O", 0.5313, 0.4102, 0.3746], ["O", 0.3958, 0.8183, 0.3252], ["O", 0.9529, 0.764, 0.7389], ["Si", 0.6907, 0.8358, 0.5502], ["Si", 0.9455, 0.5739, 0.6264], ["O", 0.9533, 0.4867, 0.8942], ["O", 0.0657, 0.8959, 0.4544], ["O", 0.6699, 0.6492, 0.9049], ["Si", 0.1976, 0.4596, 0.3098], ["Tb", 0.7038, 0.062, 0.7221], ["O", 0.4117, 0.906, 0.6464], ["Si", 0.8307, 0.6472, 0.2718], ["Si", 0.042, 0.1328, 0.3118], ["Si", 0.4625, 0.2878, 0.4161], ["O", 0.1406, 0.1209, 0.3594], ["Tb", 0.0494, 0.139, 0.6903], ["Si", 0.7185, 0.5518, 0.5449], ["O", 0.9149, 0.3227, 0.7475], ["O", 0.6618, 0.0934, 0.5954], ["O", 0.7782, 0.6663, 0.8171], ["Si", 0.6468, 0.554, 0.8536], ["Tb", 0.3591, 0.0971, 0.6763], ["O", 0.0536, 0.051, 0.2641], ["O", 0.1811, 0.1716, 0.5355], ["O", 0.1569, 0.3744, 0.6398], ["O", 0.6888, 0.9328, 0.2815], ["H", 0.3846, 0.3457, 0.1851], ["H", 0.3674, 0.605, 0.255], ["H", 0.2694, 0.8449, 0.1885], ["H", 0.8116, 0.7276, 0.1962], ["H", 0.7524, 0.7407, 0.9034], ["H", 0.9329, 0.557, 0.9064], ["H", 0.1408, 0.3017, 0.8563], ["H", 0.2993, 0.3876, 0.8751]]}, "structure_after_r2scan": {"lattice_angstrom": [[10.97, 0.0, 0.0], [-5.485, 9.5, 0.0], [0.0, 0.0, 26.433]], "sites_fractional": [["W", 0.1432, 0.6652, 0.0483], ["S", 0.8098, 0.3325, 0.99], ["S", 0.8116, 0.3329, 0.1089], ["W", 0.3112, 0.0, 0.0496], ["S", 0.9757, 0.6672, 0.9902], ["S", 0.9792, 0.6649, 0.1088], ["W", 0.1433, 0.1662, 0.0496], ["S", 0.8121, 0.8342, 0.9918], ["S", 0.8101, 0.8328, 0.1096], ["W", 0.3106, 0.5012, 0.0485], ["S", 0.977, 0.1655, 0.99], ["S", 0.9781, 0.168, 0.1092], ["W", 0.4788, 0.8328, 0.0489], ["S", 0.1433, 0.499, 0.9888], ["S", 0.1442, 0.5003, 0.1081], ["W", 0.4778, 0.3325, 0.0498], ["S", 0.1434, 0.9989, 0.9908], ["S", 0.146, 0.0016, 0.11], ["W", 0.6439, 0.6652, 0.0499], ["S", 0.311, 0.3325, 0.9899], ["S", 0.3099, 0.3353, 0.1073], ["W", 0.8113, 0.0008, 0.0504], ["S", 0.4796, 0.6666, 0.9896], ["S", 0.4766, 0.6658, 0.1086], ["W", 0.6439, 0.1659, 0.0499], ["S", 0.3116, 0.8338, 0.9896], ["S", 0.311, 0.8308, 0.1071], ["W", 0.8106, 0.4994, 0.0498], ["S", 0.4776, 0.1663, 0.9902], ["S", 0.4771, 0.1657, 0.1094], ["W", 0.9781, 0.8328, 0.0508], ["S", 0.6434, 0.4981, 0.991], ["S", 0.6439, 0.4986, 0.1096], ["W", 0.9778, 0.3331, 0.049], ["S", 0.6459, 0.0007, 0.9902], ["S", 0.6432, 0.999, 0.1092], ["Tb", 0.2434, 0.0709, 0.2324], ["O", 0.3659, 0.1349, 0.5928], ["O", 0.6397, 0.1492, 0.8007], ["Tb", 0.3516, 0.7595, 0.7177], ["O", 0.3656, 0.1932, 0.3002], ["Tb", 0.2027, 0.7421, 0.291], ["Si", 0.0973, 0.4147, 0.5894], ["Tb", 0.4861, 0.4269, 0.2887], ["O", 0.5831, 0.2844, 0.4534], ["O", 0.6397, 0.0003, 0.3729], ["O", 0.3986, 0.9557, 0.754], ["Si", 0.7485, 0.0653, 0.3245], ["O", 0.5777, 0.8156, 0.5997], ["Si", 0.8181, 0.6277, 0.7619], ["O", 0.9691, 0.6481, 0.2924], ["O", 0.2033, 0.7525, 0.4851], ["O", 0.1406, 0.2802, 0.7592], ["O", 0.3575, 0.1223, 0.3966], ["O", 0.8371, 0.432, 0.4115], ["O", 0.359, 0.317, 0.4501], ["O", 0.3855, 0.3043, 0.2167], ["O", 0.4147, 0.2005, 0.7683], ["Si", 0.5194, 0.9305, 0.6008], ["O", 0.5111, 0.5255, 0.8275], ["O", 0.3797, 0.5395, 0.7098], ["O", 0.1288, 0.5902, 0.7295], ["Tb", 0.6284, 0.6928, 0.6721], ["Si", 0.7608, 0.4031, 0.4643], ["O", 0.0666, 0.5409, 0.6021], ["O", 0.2148, 0.4745, 0.5465], ["O", 0.7738, 0.5498, 0.4887], ["O", 0.5762, 0.4004, 0.5517], ["O", 0.5456, 0.6468, 0.2607], ["Si", 0.1676, 0.8714, 0.4933], ["O", 0.6873, 0.577, 0.7238], ["O", 0.8494, 0.6789, 0.21], ["O", 0.7728, 0.3106, 0.5088], ["O", 0.2064, 0.9345, 0.3175], ["O", 0.8884, 0.4655, 0.6756], ["Si", 0.8321, 0.1179, 0.5989], ["O", 0.5802, 0.833, 0.7135], ["O", 0.9528, 0.267, 0.5767], ["Si", 0.6583, 0.7756, 0.2943], ["O", 0.4416, 0.5036, 0.6196], ["O", 0.5813, 0.1707, 0.708], ["Tb", 0.5585, 0.179, 0.5335], ["O", 0.2486, 0.3407, 0.8541], ["O", 0.5961, 0.7494, 0.3535], ["O", 0.3059, 0.2776, 0.6829], ["Si", 0.2708, 0.0834, 0.343], ["O", 0.6676, 0.4222, 0.8661], ["O", 0.4468, 0.5682, 0.4896], ["O", 0.1126, 0.2986, 0.2956], ["O", 0.1252, 0.8965, 0.5525], ["O", 0.8284, 0.547, 0.589], ["Si", 0.5098, 0.8379, 0.3698], ["O", 0.1349, 0.9834, 0.6862], ["Si", 0.9881, 0.2363, 0.7836], ["Tb", 0.8622, 0.4295, 0.332], ["O", 0.4364, 0.7516, 0.4206], ["Tb", 0.3713, 0.3754, 0.7754], ["O", 0.2697, 0.5666, 0.261], ["Si", 0.9921, 0.8284, 0.6836], ["Tb", 0.4777, 0.5655, 0.411], ["O", 0.9697, 0.2653, 0.8406], ["O", 0.7138, 0.6942, 0.5611], ["O", 0.8014, 0.7655, 0.2974], ["O", 0.0288, 0.7332, 0.6464], ["Tb", 0.8175, 0.3592, 0.843], ["Tb", 0.3714, 0.4017, 0.541], ["O", 0.3334, 0.4758, 0.3446], ["O", 0.4486, 0.9319, 0.5481], ["O", 0.2503, 0.8734, 0.2198], ["O", 0.8581, 0.115, 0.6585], ["O", 0.63, 0.8459, 0.5015], ["O", 0.7099, 0.4894, 0.2859], ["Tb", 0.3874, 0.73, 0.5017], ["O", 0.3125, 0.0509, 0.4973], ["O", 0.9012, 0.0835, 0.3422], ["O", 0.832, 0.9866, 0.5693], ["O", 0.099, 0.5153, 0.3329], ["Si", 0.9655, 0.4787, 0.7298], ["Si", 0.5089, 0.125, 0.7662], ["O", 0.866, 0.5056, 0.7712], ["Tb", 0.1511, 0.1159, 0.4487], ["Si", 0.2394, 0.0643, 0.5525], ["O", 0.897, 0.0779, 0.7594], ["O", 0.8651, 0.854, 0.6678], ["O", 0.7703, 0.2131, 0.307], ["Si", 0.3246, 0.4276, 0.6629], ["O", 0.5359, 0.407, 0.375], ["O", 0.3995, 0.819, 0.328], ["O", 0.9623, 0.7588, 0.7396], ["Si", 0.6953, 0.8339, 0.5524], ["Si", 0.9514, 0.5719, 0.6276], ["O", 0.9806, 0.5161, 0.8874], ["O", 0.0748, 0.9004, 0.4533], ["O", 0.6842, 0.6598, 0.9044], ["Si", 0.2027, 0.463, 0.3118], ["Tb", 0.7053, 0.0592, 0.7246], ["O", 0.4208, 0.9095, 0.6487], ["Si", 0.8329, 0.6494, 0.2708], ["Si", 0.0471, 0.1353, 0.312], ["Si", 0.4653, 0.2849, 0.4167], ["O", 0.1452, 0.1224, 0.3595], ["Tb", 0.0508, 0.1311, 0.6929], ["Si", 0.7228, 0.55, 0.5471], ["O", 0.9226, 0.3186, 0.748], ["O", 0.6674, 0.0924, 0.5964], ["O", 0.7886, 0.6664, 0.8172], ["Si", 0.656, 0.5592, 0.8542], ["Tb", 0.3691, 0.1037, 0.6771], ["O", 0.058, 0.0542, 0.2639], ["O", 0.1816, 0.1685, 0.5357], ["O", 0.1615, 0.3729, 0.6408], ["O", 0.6924, 0.9358, 0.2822], ["H", 0.3905, 0.351, 0.1853], ["H", 0.373, 0.6081, 0.2565], ["H", 0.2746, 0.8471, 0.1881], ["H", 0.8061, 0.7294, 0.1963], ["H", 0.7223, 0.7566, 0.8946], ["H", 0.987, 0.6038, 0.8965], ["H", 0.1512, 0.3218, 0.8585], ["H", 0.312, 0.4191, 0.875]]}, "definitions": "The barrier for holes is the channel's valence edge less the insulator's, and that for electrons is the insulator's conduction edge less the channel's. By our own rule, the glass's valence edge passes over one filled level for every 20 anions, which in oxides usually puts it 0.2 to 0.7 eV under the highest, and with nitrogen can put it further. Its conduction edge passes over up to as many empty levels that are spread over fewer than ten atoms.", "run_times": ["r²SCAN and HSE06 on the channel in our DFT code, 2 runs (3 to 12 atoms): 22 to 28 s each on 16 vCPUs (AMD EPYC, Intel Xeon).", "melt, quench and vibrations of the glass with PET-MAD, 6 runs (112 atoms): 1,760 to 2,272 s each on 4 vCPUs (AMD EPYC, Intel Xeon).", "r²SCAN relaxation of the glass in our DFT code, 6 runs (112 atoms): 105 to 449 s each on 16 vCPUs (AMD EPYC, Intel Xeon).", "levels of the glass in our DFT code, once with HSE06 and twice with dielectric-dependent PBE0, 6 runs (112 atoms): 232 to 529 s each on 16 vCPUs (AMD EPYC, Intel Xeon).", "melt and quench of the film with PET-MAD, 16 runs (124 atoms): 1,040 to 4,933 s each on 4 vCPUs (AMD EPYC, Intel Xeon).", "relaxation of the sheet on the film with PET-MAD and D3, 16 runs (160 atoms): 317 to 821 s each on 4 vCPUs (AMD EPYC, Intel Xeon).", "r²SCAN+rVV10 relaxation of the stack in our DFT code, 16 runs (160 atoms): 62 to 259 s each on 16 vCPUs (AMD EPYC, Intel Xeon)."]}